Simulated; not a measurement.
{"formula": "MgZnO2", "space_group": "P3m1", "property": "elastic stiffness", "method": {"name": "r²SCAN, from the stresses under strains of about 1% with the atoms relaxed, at 0 K", "program": "dft", "known_error": "In our tests of r²SCAN on semiconductors and insulators without moments, the bulk modulus was typically 6% from the measured one (167 crystals), and the shear modulus 4%, mostly too high (57)."}, "notes": ["The constants are the independent ones, in Voigt's notation, with x along a and y in the plane of a and b.", "The first three moduli are a polycrystal's, as Hill's means of Reuss's and Voigt's bounds, and they give the sound speeds and the Debye temperature. The hydrostatic bulk modulus is a single crystal's, in the limit of zero pressure. The minimum conductivity is Cahill's estimate of what vibrations alone would carry in the same solid fully disordered, at high temperature, and isn't the crystal's.", "An elastically stable crystal can still have unstable vibrations.", "The remaining notes are on the crystal's structure and ground state.", "The gap of an oxide of Zn, Cd, In or tetravalent Sn in r²SCAN is often half the real one."], "caution": "The crystal's structure or ground state is in some doubt; see the notes after the results.", "values": {"bulk_modulus_GPa": 137, "shear_modulus_GPa": 40.8, "young_modulus_GPa": 111, "poisson_ratio": 0.36, "elastically_stable": true, "elastic_constants_GPa": {"C11": 185, "C12": 122, "C13": 77.8, "C33": 318, "C44": 31.9, "C14": -6.2}, "density_g_per_cm3": 4.73, "hydrostatic_bulk_modulus_GPa": 135, "bulk_modulus_bounds_GPa": [135, 138], "shear_modulus_bounds_GPa": [35.3, 46.3], "universal_anisotropy_index": 1.6, "bulk_over_shear_modulus": 3.35, "young_moduli_along_x_y_z_GPa": [98.0, 98.0, 279], "linear_compressibilities_along_x_y_z_per_TPa": [2.81, 2.81, 1.77], "longitudinal_sound_speed_km_per_s": 6.36, "transverse_sound_speed_km_per_s": 2.94, "mean_sound_speed_km_per_s": 3.31, "debye_temperature_K": 447, "minimum_lattice_thermal_conductivity_W_per_m_K": 1.4}, "structure": {"cell": {"a": 3.092, "c": 5.162}, "sites": [["Mg", "1a", 0, 0, 0], ["Zn", "1b", "1/3", "2/3", 0.4734], ["O", "1b", "1/3", "2/3", 0.834], ["O", "1c", "2/3", "1/3", 0.2823]], "relaxed_in": "r²SCAN", "starting_structure": "a calculated one from the Alexandria database"}, "ground_state": {"method": "r²SCAN", "program": "dft", "energy_above_hull_meV_per_atom": 89, "magnetic_order": "none"}, "notes_on_the_results": {"notes": ["The remaining notes are on the crystal's structure and ground state.", "Another structure of this formula, one from the Materials Project in space group R-3m, lies 39 meV per atom below the crystal."]}, "run_times": {"this_property": ["r²SCAN relaxation in a fixed cell for the elastic constants, 5 runs (4 atoms, 450 k-points): from 6 s (1 step) to 19 s (4 steps) on 4 vCPUs (AMD EPYC), summing to 75 s."]}}